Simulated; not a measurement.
{"formula": "YScMgAl", "space_group": "F-43m", "property": "optical response and colour of a metal", "method": {"name": "r²SCAN", "program": "dft", "known_error": "In our tests on 21 metals, its reflectance near 633 nm missed the measured one by 4 percentage points in the median, but by 19 to 28 in copper, TiN and AuAl₂, and in an earlier test by 38 in VN."}, "notes": ["The spectrum is that of independent particles, without local fields or spin–orbit coupling. The free electrons' damping isn't calculated, but taken as 0.1 eV. The transitions between bands are smeared by 0.1 eV, and their lifetimes, which would smooth peaks and dips, are left out.", "A reflectance is a flat surface's at normal incidence, and the colour is that of its mirror reflection in daylight. They and ε are means over polarisations. The film is free-standing and has that mean ε, and the sunlight is AM1.5G. The sphere is far smaller than the wavelength, and a value for a range is a mean over photon energy. The dip is the lowest clear local minimum from 390 to 750 nm, and its place is only rough.", "The lowest plasmon is taken as the first energy at which ε₁ rises through zero with an ε₂ under 2, or under 5 if that zero is sharp. The strongest peak of energy loss can lie far higher."], "values": {"unscreened_plasma_energy_of_free_electrons_eV": 3.12, "lowest_plasmon_eV": 4.69, "interband_onset_eV": 0.48, "width_of_clear_window_above_plasmon_eV": 0.0, "reflectance_percent": {"450 nm": 54, "550 nm": 55, "633 nm": 59, "650 nm": 59}, "permittivity_at_633_nm": {"ε1": -2.5, "ε2": 24}, "dip_in_reflectance": {"wavelength_nm": 410, "reflectance_percent": 49}, "interband_ε2": {"0.5 eV": 1.9, "0.75 eV": 36, "1 eV": 23, "1.25 eV": 26, "1.5 eV": 28, "2 eV": 23, "3 eV": 12, "5 eV": 7.6}, "plasmonic_quality_−ε1/ε2_at_633_nm": 0.1, "colour_CIELAB": {"L*": 80, "a*": 0, "b*": 2, "C*": 2}, "sunlight_absorbed_by_an_opaque_piece_percent": 45, "daylight_through_a_10_nm_film_percent": 22, "absorption_of_a_small_sphere_in_water_um2_per_um3": {"400 to 700 nm": 16, "700 to 1350 nm": 4.2}, "mean_interband_ε2_from_800_to_2500_nm": 25}, "structure": {"cell": {"a": 7.151}, "sites": [["Y", "4a", 0, 0, 0], ["Sc", "4b", 0.5, 0.5, 0.5], ["Mg", "4c", 0.25, 0.25, 0.25], ["Al", "4d", 0.75, 0.75, 0.75]], "relaxed_in": "r²SCAN", "starting_structure": "a calculated one from the Alexandria database"}, "ground_state": {"method": "r²SCAN", "program": "dft", "energy_above_hull_meV_per_atom": 15, "magnetic_order": "none"}, "notes_on_the_results": {"notes": ["The mean ε₁ first rises through zero at 0.47 eV, but with an ε₂ of 9.7 that is too damped to count as a plasmon. The lowest zero that is sharp, or has little loss, is the plasmon at 4.69 eV.", "Up to 8 eV, the mean ε₂ of the transitions between bands has local peaks of 35 at 0.8 eV, 30 at 1.4 eV and 8.5 at 5.2 eV. It first reaches 1 at 0.48 eV. It is over 1 at the plasmon, so no clear window, in which it would stay under 1, opens there.", "Between 0.5 and 5 eV, a small sphere of it in water absorbs with its most prominent peak at 4.52 eV, where its cross-section for each volume is 101 μm² per μm³ and ε is −2.1 + 4.3i. The sphere's plasmon needs ε₁ near −3.5 and a small ε₂."]}, "run_times": {"this_property": ["r²SCAN single point with independent-particle optics (4 atoms, 9×9×9 k-mesh, 55 bands, k·p interpolation between the k-points): 12 s on 4 vCPUs (AMD EPYC)."]}}